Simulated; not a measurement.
{"series": "dissociative adsorption, as the face changes (reaction: GaCl₃(g) → GaCl₂* + Cl*; crystal: Si; cover of the other sites: H)", "what_changes": "the face", "about": "These values are gathered from the members' own records, and the series may have further members that aren't given here. A pair of members is compared in the methods that have both. The methods disagree on it if two put it in opposite orders, each by more than any stated margin, and it's otherwise too close to tell if one is within that margin. Signs are counted likewise. A percentage is null where the mean size is within the margin. Agreement between methods doesn't show that they're right.", "quantities": [{"quantity": "the largest rise on the whole way from the reactants to the products, any desorption included, in eV", "methods_and_checks": [{"for": ["(001)-2×1 with rebonded SB steps, at two neighbouring rebonded atoms at a step's foot (bare Si and bare Si)", "(001)-2×1 with unrebonded SB steps, at two neighbouring atoms of a step's edge (bare Si and bare Si)", "(111), at two neighbouring top atoms (bare Si and bare Si)"], "about": "Plane-wave PAW DFT on slabs in the DFT code, with no zero-point terms. A learned potential proposed the structures, r²SCAN+rVV10 converged them, and any other method is a single point on those. This sort of step missed our check against measurements. Against 3 measured activation energies of hydrides' and HCl's sticking on Si(001) and Ge(001), with zero-point terms added and the lowest of our mechanisms for each, r²SCAN+rVV10 was off by 0.33 eV on average (98% of their mean size), and too low in each. On the same structures the error was 0.26 eV (77%) in HSE06-D3(BJ), 0.21 eV (62%) in rev-vdW-DF2, 0.19 eV (57%) in RPBE. An apparent activation energy of sticking is only a rough measure of the saddle's energy from the gas. RPBE has no dispersion term, so can put a state that dispersion binds, as it does a large adsorbed molecule, far too high. The methods' agreement is therefore also counted without it."}, {"for": ["(001)-2×1, at the two atoms of one dimer (bare Si and bare Si)", "(110), at two bonded surface atoms (bare Si and bare Si)"], "about": "Plane-wave PAW DFT on slabs in the DFT code, with no zero-point terms. A learned potential proposed the structures, r²SCAN+rVV10 converged them, and any other method is a single point on those. This sort of step missed our check against measurements. Against 3 measured activation energies of hydrides' and HCl's sticking on Si(001) and Ge(001), with zero-point terms added and the lowest of our mechanisms for each, r²SCAN+rVV10 was off by 0.33 eV on average (98% of their mean size), and too low in each. On the same structures the error was 0.26 eV (77%) in HSE06-D3(BJ), 0.21 eV (62%) in rev-vdW-DF2, 0.19 eV (57%) in RPBE. An apparent activation energy of sticking is only a rough measure of the saddle's energy from the gas. RPBE has no dispersion term, so can put a state that dispersion binds, as it does a large adsorbed molecule, far too high. The methods' agreement is therefore also counted without it. A value “on a cluster” is a hybrid's on the slab, corrected to the named method on a cluster that is cut from it, and so isn't independent of that hybrid's."}], "members": [{"member": "(001)-2×1 with rebonded SB steps, at two neighbouring rebonded atoms at a step's foot (bare Si and bare Si)", "note": "No saddle was found.", "r²SCAN+rVV10": 0.0}, {"member": "(001)-2×1 with unrebonded SB steps, at two neighbouring atoms of a step's edge (bare Si and bare Si)", "note": "Its own record lists a doubt. Its path starts with one bond already parted, for which no saddle was located.", "r²SCAN+rVV10": 0.01, "HSE06-D3(BJ)": 0.01, "rev-vdW-DF2": 0.0, "RPBE": 0.0}, {"member": "(001)-2×1, at the two atoms of one dimer (bare Si and bare Si)", "note": "A path with no barrier was found. The rise from the adsorbed complex is unknown."}, {"member": "(110), at two bonded surface atoms (bare Si and bare Si)", "note": "No saddle was found.", "r²SCAN+rVV10": 0.0}, {"member": "(111), at two neighbouring top atoms (bare Si and bare Si)", "note": "No saddle was found.", "r²SCAN+rVV10": 0.0}]}, {"quantity": "the reaction energy, in eV", "methods_and_checks": [{"for": ["(001)-2×1 with rebonded SB steps, at two neighbouring rebonded atoms at a step's foot (bare Si and bare Si)", "(001)-2×1 with unrebonded SB steps, at two neighbouring atoms of a step's edge (bare Si and bare Si)", "(111), at two neighbouring top atoms (bare Si and bare Si)"], "about": "Plane-wave PAW DFT on slabs in the DFT code, with no zero-point terms. A learned potential proposed the structures, r²SCAN+rVV10 converged them, and any other method is a single point on those. This sort of step missed our check against measurements. Against 3 measured activation energies of hydrides' and HCl's sticking on Si(001) and Ge(001), with zero-point terms added and the lowest of our mechanisms for each, r²SCAN+rVV10 was off by 0.33 eV on average (98% of their mean size), and too low in each. On the same structures the error was 0.26 eV (77%) in HSE06-D3(BJ), 0.21 eV (62%) in rev-vdW-DF2, 0.19 eV (57%) in RPBE. An apparent activation energy of sticking is only a rough measure of the saddle's energy from the gas. RPBE has no dispersion term, so can put a state that dispersion binds, as it does a large adsorbed molecule, far too high. The methods' agreement is therefore also counted without it."}, {"for": ["(001)-2×1, at the two atoms of one dimer (bare Si and bare Si)", "(110), at two bonded surface atoms (bare Si and bare Si)"], "about": "Plane-wave PAW DFT on slabs in the DFT code, with no zero-point terms. A learned potential proposed the structures, r²SCAN+rVV10 converged them, and any other method is a single point on those. This sort of step missed our check against measurements. Against 3 measured activation energies of hydrides' and HCl's sticking on Si(001) and Ge(001), with zero-point terms added and the lowest of our mechanisms for each, r²SCAN+rVV10 was off by 0.33 eV on average (98% of their mean size), and too low in each. On the same structures the error was 0.26 eV (77%) in HSE06-D3(BJ), 0.21 eV (62%) in rev-vdW-DF2, 0.19 eV (57%) in RPBE. An apparent activation energy of sticking is only a rough measure of the saddle's energy from the gas. RPBE has no dispersion term, so can put a state that dispersion binds, as it does a large adsorbed molecule, far too high. The methods' agreement is therefore also counted without it. A value “on a cluster” is a hybrid's on the slab, corrected to the named method on a cluster that is cut from it, and so isn't independent of that hybrid's."}], "members": [{"member": "(001)-2×1 with rebonded SB steps, at two neighbouring rebonded atoms at a step's foot (bare Si and bare Si)", "r²SCAN+rVV10": -3.08, "HSE06-D3(BJ)": -3.25, "rev-vdW-DF2": -3.09, "RPBE": -2.36, "ωB97M-V": -3.44}, {"member": "(001)-2×1 with unrebonded SB steps, at two neighbouring atoms of a step's edge (bare Si and bare Si)", "note": "Its own record lists a doubt.", "r²SCAN+rVV10": -2.87, "HSE06-D3(BJ)": -3.1, "rev-vdW-DF2": -2.91, "RPBE": -1.83}, {"member": "(001)-2×1, at the two atoms of one dimer (bare Si and bare Si)", "note": "Its own record lists a doubt. A deeper minimum, in which a bond had already parted, isn't counted.", "r²SCAN+rVV10": -2.85, "HSE06-D3(BJ)": -2.99, "rev-vdW-DF2": -2.67, "RPBE": -2.0, "ωB97M-V on a cluster": -2.96}, {"member": "(110), at two bonded surface atoms (bare Si and bare Si)", "r²SCAN+rVV10": -2.85, "CCSD(T) on a cluster": -2.91, "HSE06-D3(BJ)": -3.01, "rev-vdW-DF2": -2.67, "RPBE": -1.83, "ωB97M-V on a cluster": -2.96}, {"member": "(111), at two neighbouring top atoms (bare Si and bare Si)", "r²SCAN+rVV10": -3.04, "HSE06-D3(BJ)": -3.24, "rev-vdW-DF2": -3.09, "RPBE": -2.26}], "agreement": {"margin": 0.03, "all methods but RPBE and ωB97M-V on a cluster and CCSD(T) on a cluster": {"on_each_member's_sign": {"agree": 5, "disagree": 0}, "on_each_pair's_order": {"agree": 6, "disagree": 0, "too_close_to_tell": 4}}, "all methods": {"on_each_member's_sign": {"agree": 5, "disagree": 0}, "on_each_pair's_order": {"agree": 6, "disagree": 1, "too_close_to_tell": 3}}, "HSE06-D3(BJ) against r²SCAN+rVV10": {"on_each_member's_sign": {"agree": 5, "disagree": 0}, "on_each_pair's_order": {"agree": 6, "disagree": 0, "too_close_to_tell": 4}, "mean_difference": -0.18, "mean_absolute_difference_as_percent_of_the_mean_size": 6.1, "mean_absolute_difference_in_changes_between_members_as_percent_of_their_mean_size": 33.8}, "rev-vdW-DF2 against r²SCAN+rVV10": {"on_each_member's_sign": {"agree": 5, "disagree": 0}, "on_each_pair's_order": {"agree": 6, "disagree": 0, "too_close_to_tell": 4}, "mean_difference": 0.052, "mean_absolute_difference_as_percent_of_the_mean_size": 3.1, "mean_absolute_difference_in_changes_between_members_as_percent_of_their_mean_size": 104.6}, "RPBE against r²SCAN+rVV10": {"on_each_member's_sign": {"agree": 5, "disagree": 0}, "on_each_pair's_order": {"agree": 7, "disagree": 0, "too_close_to_tell": 3}, "mean_difference": 0.882, "mean_absolute_difference_as_percent_of_the_mean_size": 30.0, "mean_absolute_difference_in_changes_between_members_as_percent_of_their_mean_size": 135.4}, "ωB97M-V on a cluster against r²SCAN+rVV10": {"on_each_member's_sign": {"agree": 2, "disagree": 0}, "on_each_pair's_order": {"agree": 0, "disagree": 0, "too_close_to_tell": 1}, "mean_difference": -0.11, "mean_absolute_difference_as_percent_of_the_mean_size": 3.9, "mean_absolute_difference_in_changes_between_members_as_percent_of_their_mean_size": null}}}]}